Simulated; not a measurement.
{"formula": "LiTbCu2P2", "space_group": "P-3m1", "property": "electric field gradients and quadrupole couplings", "method": {"name": "r²SCAN", "program": "our DFT code", "known_error": "In our tests on 74 crystals, 83 quadrupole couplings of various elements lay typically 10% from the measured ones, and within 25% four times in five, though small ones can be far off."}, "notes": ["The gradients are for atoms at rest. Vzz is the tensor's principal value of largest size. A coupling is the size of eQVzz/h, for the isotope's tabulated quadrupole moment Q (Stone, IAEA, INDC(NDS)-0833, 2021).", "In our tests on five metals of lanthanides with 4f in the core, each relaxed in both codes, our DFT code's and VASP's gradients at atoms other than the lanthanide and Pt differed by up to a quarter, and small ones and their asymmetries by more.", "Any hyperfine field from the 4f moments of Tb is left out.", "The remaining notes are on the crystal's structure and ground state.", "Tb is calculated as trivalent, with its 4f electrons held in the core, so their moment and levels are left out. Its PAW file is pslibrary's, regenerated with an added f projector that was set by agreement with VASP."], "caution": "Some of these results are doubtful; see the notes after them.", "structure": {"cell": {"a": 3.966, "c": 6.604}, "sites": [["Li", "1a", 0, 0, 0], ["Tb", "1b", 0, 0, 0.5], ["Cu", "2d", "1/3", "2/3", 0.1696], ["P", "2d", "1/3", "2/3", 0.7641]], "relaxed_in": "r²SCAN", "starting_structure": "a calculated one from the Materials Project"}, "values": {"sites": {"Li": {"Vzz_1e21_V_per_m2": 0.02}, "Tb": {"Vzz_1e21_V_per_m2": null}, "Cu": {"Vzz_1e21_V_per_m2": 3.67, "asymmetry": 0.0, "Vzz_axis": "along c", "isotope": "63Cu", "quadrupole_coupling_size_MHz": 19.5, "highest_NQR_line_MHz": 9.76}, "P": {"Vzz_1e21_V_per_m2": -0.16, "asymmetry": 0.0}}}, "ground_state": {"method": "r²SCAN", "program": "our DFT code", "energy_above_hull_meV_per_atom": 0, "magnetic_order_without_4f_moments": "none"}, "notes_on_the_results": {"notes": ["In 10²¹ V/m², Vzz comes out as under 0.005 in size at Tb. That isn't given as a value, since the 4f electrons are frozen as a round shell, which leaves out their own gradient.", "By Löwdin's projections, Cu's d orbitals hold 9.75 electrons, and dxy + dx²−y² − (dxz + dyz)/2 − dz² is −0.04, with z along the axis of Vzz. These counts move charge from anions to cations, so they compare only between sites with like neighbours, and to about 0.03 electron. A positive imbalance makes Vzz more positive, but uneven p orbitals, which aren't counted, often outweigh it.", "At Li and P, a coarser mesh of k-points may change the gradient by up to a quarter, or by 0.04 × 10²¹ V/m² where it is small.", "At Li the asymmetry comes out as 0.00, and 7Li's coupling and highest NQR line as 0.024 and 0.012 MHz. Only Vzz is given as a value, and it shows only that the gradient is near zero, since in a metal so small a one may be mostly the k-mesh's noise."]}, "run_times": {"this_property": ["Our DFT code, r²SCAN single point with electric field gradients (6 atoms, 5,616 k-points): 13 s on 16 vCPUs (AMD EPYC).", "Our DFT code, r²SCAN single point with electric field gradients (6 atoms, 2,560 k-points): 18 s on 4 vCPUs (AMD EPYC).", "Our DFT code, r²SCAN single point (6 atoms, 1,176 k-points): 17 s on 4 vCPUs (AMD EPYC).", "Together these used 5.8 vCPU-minutes."]}}